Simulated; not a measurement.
{"material": "amorphous Ti₀.₆Al₀.₄O₁.₈ on Ge", "family": "amorphous insulators on silicon, germanium and other cubic channels", "design": {"channel": "Ge", "host": "Ti", "guest": "Al", "share": 0.4, "nitrogen": 0}, "what": "one periodic stack of amorphous Ti₀.₆Al₀.₄O₁.₈ and Ge(001), with two interfaces", "formula": "Al20Ti30Ge88O106", "method": "A stack is periodic, with two abrupt interfaces on Ge(001), and has no native oxide, interlayer, hydrogen or fixed charge. The insulator has just enough extra anions to take the electrons of the faces' cut bonds. The insulator was melted and quenched between the faces by the learned potential PET-MAD, with every mass set to 25 u, under restraints that keep the channel whole, its back bonds free of anions, the anions apart and the film unpolarised. Then r²SCAN relaxed it for up to about eight steps at one k-point, with the channel's inner planes held, and lined up the two sides by the potentials at their atoms. The insulator's edges are medians over 6 cells of the glass alone, which PET-MAD quenched and r²SCAN relaxed. They are from PBE0 with 1/ε∞ of exact exchange, in one snapshot of PET-MAD's zero-point and 300 K vibrations. The channel's edges are HSE06's at r²SCAN's lattice, with the valence edge raised as spin–orbit coupling raises r²SCAN's. The code is our DFT code, but for the channel's lattice and spin–orbit shift and the glass's ε∞, which are VASP's.", "check_against_measurements": {"summary": "This method failed its check, against internal photoemission from one group on 12 channels and photoemission from seven groups on silicon. Between channels, a change in the insulator's conduction edge over the channel's valence edge was 0.68 eV off (root mean square), where 0.5 was allowed and predicting no change gives 0.70. A change of insulator was 0.69 eV off for electrons, against 0.64, and 0.87 for holes, against 0.92. Without silica, both were about twice as far off as predicting no change. Against internal photoemission, the conduction edges of insulators other than silica lay 0.5 eV too low on silicon, on average, and 0.5 eV too high on germanium. Barriers for holes were 0.7 eV too high on average, and Al₂O₃'s and HfO₂'s on silicon 0.9 to 2.3 eV too high. Nine of the alloy channels weren't compared, SiGe among them. The channel's gap, which the barrier for electrons subtracts, is unchecked, as are the density, the permittivity and the bonds.", "properties": {}}, "caveats": ["The potential feels no long-range field, and it sets where the ions near the interface end up, and so the interface's dipole. Melting eight pairs again in r²SCAN moved their mean barriers by up to 0.7 eV, and the standard errors leave that out.", "A stack has a gap if r²SCAN gives it over 0.3 eV at its one k-point. The others are averaged in, and the mean is unsound if they are the majority.", "By our own rule, a cell is partly crystallised if its cations' strongest Bragg peak is over half a perfect crystal's. Glassy ones have 0.15 to 0.4 of it, and some lie between.", "The hybrid's gaps of these glasses can miss those of real films by about 2 eV either way. Silica's is 9.9 eV against a measured 8.9 (Afanas'ev and Stesmans, 2000)."], "this_stack": {"electron_barrier_ev": 1.684, "hole_barrier_ev": 3.044, "r2scan_gap_at_one_k_point_ev": 0.873}, "mean_of_all_stacks": {"electron_barrier_ev": 1.26, "hole_barrier_ev": 3.468, "percent_with_a_gap": 100.0}, "partly_crystallised": false, "strongest_bragg_peak_of_the_cations": 0.238, "mean_atom_of_the_channel_faces": {"bonds_to_insulator_anions": 2.062, "bonds_to_insulator_cations": 0.125, "bonds_along_the_face": 0.0, "share_with_under_four_bonds": 0.0}, "largest_force_left_ev_angstrom": 0.262, "quench_ps": 13.8, "structure_from_learned_potential": {"lattice_angstrom": [[11.361, 0.0, 0.0], [0.0, 11.361, 0.0], [0.0, 0.0, 31.569]], "sites_fractional": [["Ge", 0.0297, 0.029, 0.4514], ["Ge", 0.2293, 0.2362, 0.4442], ["Ge", 0.9819, 0.4803, 0.4413], ["Ge", 0.2577, 0.7368, 0.4609], ["Ge", 0.53, 0.0207, 0.4547], ["Ge", 0.7487, 0.239, 0.453], ["Ge", 0.5264, 0.5187, 0.4429], ["Ge", 0.7367, 0.7442, 0.4508], ["Ge", 0.122, 0.3693, 0.399], ["Ge", 0.3791, 0.1192, 0.4082], ["Ge", 0.1326, 0.8693, 0.412], ["Ge", 0.3687, 0.6253, 0.4061], ["Ge", 0.6337, 0.3668, 0.4039], ["Ge", 0.8791, 0.1235, 0.4061], ["Ge", 0.624, 0.8788, 0.406], ["Ge", 0.8767, 0.6359, 0.4044], ["Ge", 0.994, 0.2462, 0.358], ["Ge", 0.2526, 0.9947, 0.3631], ["Ge", 0.0054, 0.7579, 0.3619], ["Ge", 0.2504, 0.5, 0.3597], ["Ge", 0.4978, 0.2482, 0.3614], ["Ge", 0.7516, 0.0002, 0.3613], ["Ge", 0.4975, 0.7515, 0.3615], ["Ge", 0.753, 0.5027, 0.3604], ["Ge", 0.125, 0.125, 0.3149], ["Ge", 0.375, 0.375, 0.3149], ["Ge", 0.125, 0.625, 0.3149], ["Ge", 0.375, 0.875, 0.3149], ["Ge", 0.625, 0.125, 0.3149], ["Ge", 0.875, 0.375, 0.3149], ["Ge", 0.625, 0.625, 0.3149], ["Ge", 0.875, 0.875, 0.3149], ["Ge", 0.0, 0.0, 0.2699], ["Ge", 0.25, 0.25, 0.2699], ["Ge", 0.0, 0.5, 0.2699], ["Ge", 0.25, 0.75, 0.2699], ["Ge", 0.5, 0.0, 0.2699], ["Ge", 0.75, 0.25, 0.2699], ["Ge", 0.5, 0.5, 0.2699], ["Ge", 0.75, 0.75, 0.2699], ["Ge", 0.125, 0.375, 0.2249], ["Ge", 0.375, 0.125, 0.2249], ["Ge", 0.125, 0.875, 0.2249], ["Ge", 0.375, 0.625, 0.2249], ["Ge", 0.625, 0.375, 0.2249], ["Ge", 0.875, 0.125, 0.2249], ["Ge", 0.625, 0.875, 0.2249], ["Ge", 0.875, 0.625, 0.2249], ["Ge", 0.0, 0.25, 0.1799], ["Ge", 0.25, 0.0, 0.1799], ["Ge", 0.0, 0.75, 0.1799], ["Ge", 0.25, 0.5, 0.1799], ["Ge", 0.5, 0.25, 0.1799], ["Ge", 0.75, 0.0, 0.1799], ["Ge", 0.5, 0.75, 0.1799], ["Ge", 0.75, 0.5, 0.1799], ["Ge", 0.125, 0.125, 0.135], ["Ge", 0.375, 0.375, 0.135], ["Ge", 0.125, 0.625, 0.135], ["Ge", 0.375, 0.875, 0.135], ["Ge", 0.625, 0.125, 0.135], ["Ge", 0.875, 0.375, 0.135], ["Ge", 0.625, 0.625, 0.135], ["Ge", 0.875, 0.875, 0.135], ["Ge", 0.0034, 0.9987, 0.0896], ["Ge", 0.2449, 0.2533, 0.0884], ["Ge", 0.0033, 0.5, 0.089], ["Ge", 0.2489, 0.7454, 0.0892], ["Ge", 0.5001, 0.0051, 0.0921], ["Ge", 0.7432, 0.2552, 0.0888], ["Ge", 0.5044, 0.4938, 0.0885], ["Ge", 0.7442, 0.7562, 0.0899], ["Ge", 0.1278, 0.3812, 0.0399], ["Ge", 0.3765, 0.1255, 0.0479], ["Ge", 0.1253, 0.8693, 0.0438], ["Ge", 0.3744, 0.615, 0.046], ["Ge", 0.6187, 0.3703, 0.0376], ["Ge", 0.8763, 0.1315, 0.0492], ["Ge", 0.626, 0.8933, 0.0455], ["Ge", 0.8672, 0.623, 0.0487], ["Ge", 0.9754, 0.2691, 0.0023], ["Ge", 0.2803, 0.9756, 0.0045], ["Ge", 0.9677, 0.7651, 0.0045], ["Ge", 0.2821, 0.476, 0.9941], ["Ge", 0.4748, 0.2463, 0.9947], ["Ge", 0.7749, 0.0017, 0.9999], ["Ge", 0.4951, 0.7588, 0.0109], ["Ge", 0.7706, 0.4892, 0.9991], ["O", 0.7022, 0.5194, 0.7749], ["O", 0.8575, 0.3793, 0.5717], ["O", 0.6576, 0.7479, 0.8971], ["Al", 0.6329, 0.4902, 0.631], ["Ti", 0.569, 0.4355, 0.768], ["O", 0.4297, 0.5195, 0.7804], ["O", 0.1258, 0.7799, 0.5774], ["Al", 0.6366, 0.6313, 0.9331], ["Ti", 0.7101, 0.2286, 0.6791], ["O", 0.7942, 0.2674, 0.5073], ["O", 0.3495, 0.1471, 0.8715], ["Al", 0.5768, 0.0979, 0.5412], ["Ti", 0.92, 0.1035, 0.9183], ["O", 0.8908, 0.8763, 0.6559], ["Al", 0.3036, 0.3355, 0.6153], ["O", 0.3233, 0.9415, 0.646], ["O", 0.6229, 0.6352, 0.4624], ["O", 0.1304, 0.4921, 0.8377], ["O", 0.3683, 0.9384, 0.7259], ["O", 0.5244, 0.9708, 0.5095], ["O", 0.788, 0.0687, 0.701], ["O", 0.9138, 0.5299, 0.7138], ["Ti", 0.0809, 0.1431, 0.6103], ["Ti", 0.5701, 0.1633, 0.8127], ["O", 0.6307, 0.2306, 0.5697], ["O", 0.6378, 0.1284, 0.4699], ["O", 0.0721, 0.835, 0.8145], ["Al", 0.0012, 0.8045, 0.6192], ["Ti", 0.8594, 0.4316, 0.5143], ["Al", 0.5429, 0.7189, 0.6844], ["O", 0.8812, 0.7586, 0.7302], ["O", 0.4246, 0.8526, 0.8086], ["O", 0.8364, 0.5568, 0.863], ["O", 0.8119, 0.3113, 0.7089], ["O", 0.987, 0.9677, 0.7356], ["Al", 0.7778, 0.8338, 0.8393], ["O", 0.8466, 0.3984, 0.4507], ["O", 0.1696, 0.2947, 0.89], ["O", 0.1593, 0.0265, 0.5878], ["O", 0.2088, 0.4493, 0.7555], ["O", 0.509, 0.7464, 0.7441], ["O", 0.0136, 0.9782, 0.9087], ["O", 0.2991, 0.3011, 0.8063], ["O", 0.5049, 0.1589, 0.9514], ["O", 0.9793, 0.7175, 0.9509], ["Ti", 0.3219, 0.8667, 0.9241], ["O", 0.7588, 0.1485, 0.6284], ["O", 0.7775, 0.5417, 0.6398], ["Al", 0.4611, 0.9255, 0.6195], ["O", 0.1542, 0.7918, 0.7315], ["Al", 0.0259, 0.8113, 0.9079], ["O", 0.5629, 0.3189, 0.8065], ["O", 0.167, 0.2704, 0.6141], ["O", 0.3698, 0.8703, 0.5745], ["Ti", 0.7942, 0.2092, 0.5667], ["Ti", 0.5352, 0.8127, 0.868], ["O", 0.5444, 0.3825, 0.7168], ["Al", 0.0412, 0.1157, 0.7242], ["Ti", 0.1692, 0.4494, 0.8925], ["O", 0.0611, 0.2831, 0.7187], ["Ti", 0.838, 0.5488, 0.8048], ["O", 0.778, 0.811, 0.4986], ["O", 0.9858, 0.6289, 0.7905], ["O", 0.3417, 0.2392, 0.7206], ["Ti", 0.2607, 0.8344, 0.6881], ["Al", 0.2269, 0.8939, 0.6013], ["O", 0.7106, 0.1313, 0.7868], ["O", 0.4523, 0.9436, 0.8979], ["O", 0.5862, 0.1363, 0.8667], ["O", 0.365, 0.3498, 0.9801], ["O", 0.3391, 0.39, 0.5656], ["O", 0.5911, 0.5088, 0.5782], ["Ti", 0.4203, 0.687, 0.7937], ["O", 0.5056, 0.4707, 0.4975], ["O", 0.764, 0.7179, 0.8022], ["O", 0.8815, 0.89, 0.9943], ["Al", 0.4456, 0.301, 0.6838], ["O", 0.9644, 0.9819, 0.4982], ["O", 0.2628, 0.5313, 0.9414], ["Al", 0.3683, 0.5756, 0.6477], ["O", 0.0032, 0.1964, 0.954], ["O", 0.673, 0.9095, 0.7521], ["Ti", 0.2855, 0.4691, 0.8076], ["Ti", 0.1777, 0.6325, 0.5629], ["O", 0.2651, 0.0112, 0.9516], ["O", 0.044, 0.667, 0.8796], ["O", 0.5315, 0.5262, 0.9248], ["Ti", 0.8004, 0.0296, 0.7595], ["Al", 0.9468, 0.3815, 0.701], ["Ti", 1.0, 0.9695, 0.8434], ["O", 0.29, 0.6088, 0.6015], ["O", 0.0046, 0.4881, 0.4967], ["O", 0.3609, 0.8376, 0.4797], ["Al", 0.4717, 0.1013, 0.9014], ["O", 0.0141, 0.0977, 0.6657], ["O", 0.0924, 0.265, 0.8044], ["O", 0.9118, 0.8794, 0.579], ["Ti", 0.2205, 0.1959, 0.8473], ["O", 0.8987, 0.8377, 0.8739], ["Al", 0.5575, 0.1896, 0.6194], ["Ti", 0.9393, 0.2447, 0.8113], ["Ti", 0.1022, 0.664, 0.8251], ["Ti", 0.8667, 0.0267, 0.6528], ["O", 0.4143, 0.2384, 0.6311], ["Ti", 0.9301, 0.4962, 0.6101], ["O", 0.9407, 0.1474, 0.5813], ["O", 0.7414, 0.053, 0.5437], ["O", 0.5589, 0.168, 0.6822], ["O", 0.3494, 0.7029, 0.6813], ["O", 0.8678, 0.3727, 0.9866], ["O", 0.328, 0.4844, 0.868], ["Ti", 0.8518, 0.6438, 0.683], ["O", 0.4609, 0.0781, 0.7768], ["O", 0.6373, 0.9007, 0.8383], ["O", 0.218, 0.6518, 0.5049], ["O", 0.1815, 0.8272, 0.906], ["O", 0.4565, 0.1932, 0.5219], ["O", 0.6324, 0.3373, 0.6414], ["O", 0.1279, 0.1406, 0.4702], ["O", 0.7665, 0.5552, 0.5212], ["Ti", 0.4991, 0.9113, 0.7632], ["O", 0.7766, 0.562, 0.9476], ["O", 0.5062, 0.6653, 0.8389], ["O", 0.1303, 0.058, 0.8394], ["O", 0.864, 0.9423, 0.8061], ["O", 0.0196, 0.4644, 0.9204], ["Al", 0.7306, 0.7619, 0.7495], ["O", 0.2627, 0.653, 0.8065], ["O", 0.1356, 0.8427, 0.6493], ["O", 0.5246, 0.5833, 0.6553], ["O", 0.5378, 0.7251, 0.5372], ["O", 0.7865, 0.0634, 0.9481], ["Ti", 0.4061, 0.339, 0.5193], ["Al", 0.3397, 0.0897, 0.7383], ["O", 0.9131, 0.1417, 0.8603], ["Ti", 0.0164, 0.8245, 0.7549], ["O", 0.1867, 0.1054, 0.746], ["O", 0.0535, 0.5393, 0.5758], ["O", 0.9822, 0.399, 0.6472], ["O", 0.5322, 0.0465, 0.595], ["O", 0.3755, 0.8456, 0.9856], ["Ti", 0.6037, 0.5844, 0.5305], ["Al", 0.3973, 0.5704, 0.9072], ["O", 0.3438, 0.4262, 0.6599], ["O", 0.9262, 0.1511, 0.7646], ["O", 0.9586, 0.6603, 0.6375], ["O", 0.2895, 0.3379, 0.4796], ["Al", 0.4429, 0.8423, 0.5266], ["O", 0.6091, 0.6954, 0.9826], ["O", 0.5463, 0.8404, 0.6522], ["Ti", 0.9216, 0.5795, 0.9105], ["Ti", 0.1988, 0.2939, 0.7522], ["Ti", 0.847, 0.9288, 0.5319], ["O", 0.4013, 0.7274, 0.9088], ["O", 0.8804, 0.3893, 0.8047], ["O", 0.6926, 0.6886, 0.702]]}, "structure_after_r2scan": {"lattice_angstrom": [[11.361, 0.0, 0.0], [0.0, 11.361, 0.0], [0.0, 0.0, 31.569]], "sites_fractional": [["Ge", 0.0282, 0.0244, 0.4506], ["Ge", 0.2303, 0.2297, 0.4428], ["Ge", 0.9821, 0.4716, 0.4418], ["Ge", 0.2577, 0.7359, 0.4588], ["Ge", 0.5371, 0.0181, 0.4536], ["Ge", 0.7537, 0.2381, 0.454], ["Ge", 0.5266, 0.5129, 0.4413], ["Ge", 0.7335, 0.7369, 0.446], ["Ge", 0.1228, 0.3649, 0.3989], ["Ge", 0.3827, 0.1154, 0.4085], ["Ge", 0.1315, 0.8664, 0.4116], ["Ge", 0.3686, 0.6199, 0.4062], ["Ge", 0.6342, 0.3613, 0.4046], ["Ge", 0.8797, 0.1218, 0.4065], ["Ge", 0.6237, 0.8753, 0.4037], ["Ge", 0.8801, 0.6282, 0.4045], ["Ge", 0.9927, 0.2446, 0.3574], ["Ge", 0.2525, 0.9937, 0.3627], ["Ge", 0.004, 0.7551, 0.3611], ["Ge", 0.2488, 0.4984, 0.359], ["Ge", 0.4975, 0.2467, 0.3606], ["Ge", 0.7518, 0.0004, 0.3602], ["Ge", 0.4945, 0.7487, 0.3604], ["Ge", 0.7519, 0.4993, 0.3603], ["Ge", 0.125, 0.125, 0.3149], ["Ge", 0.375, 0.375, 0.3149], ["Ge", 0.125, 0.625, 0.3149], ["Ge", 0.375, 0.875, 0.3149], ["Ge", 0.625, 0.125, 0.3149], ["Ge", 0.875, 0.375, 0.3149], ["Ge", 0.625, 0.625, 0.3149], ["Ge", 0.875, 0.875, 0.3149], ["Ge", 0.0, 0.0, 0.2699], ["Ge", 0.25, 0.25, 0.2699], ["Ge", 0.0, 0.5, 0.2699], ["Ge", 0.25, 0.75, 0.2699], ["Ge", 0.5, 0.0, 0.2699], ["Ge", 0.75, 0.25, 0.2699], ["Ge", 0.5, 0.5, 0.2699], ["Ge", 0.75, 0.75, 0.2699], ["Ge", 0.125, 0.375, 0.2249], ["Ge", 0.375, 0.125, 0.2249], ["Ge", 0.125, 0.875, 0.2249], ["Ge", 0.375, 0.625, 0.2249], ["Ge", 0.625, 0.375, 0.2249], ["Ge", 0.875, 0.125, 0.2249], ["Ge", 0.625, 0.875, 0.2249], ["Ge", 0.875, 0.625, 0.2249], ["Ge", 0.0, 0.25, 0.1799], ["Ge", 0.25, 0.0, 0.1799], ["Ge", 0.0, 0.75, 0.1799], ["Ge", 0.25, 0.5, 0.1799], ["Ge", 0.5, 0.25, 0.1799], ["Ge", 0.75, 0.0, 0.1799], ["Ge", 0.5, 0.75, 0.1799], ["Ge", 0.75, 0.5, 0.1799], ["Ge", 0.125, 0.125, 0.135], ["Ge", 0.375, 0.375, 0.135], ["Ge", 0.125, 0.625, 0.135], ["Ge", 0.375, 0.875, 0.135], ["Ge", 0.625, 0.125, 0.135], ["Ge", 0.875, 0.375, 0.135], ["Ge", 0.625, 0.625, 0.135], ["Ge", 0.875, 0.875, 0.135], ["Ge", 0.003, 0.9988, 0.09], ["Ge", 0.2464, 0.2523, 0.0888], ["Ge", 0.0028, 0.5006, 0.0886], ["Ge", 0.2462, 0.7463, 0.09], ["Ge", 0.5027, 0.0044, 0.092], ["Ge", 0.7431, 0.2558, 0.0886], ["Ge", 0.5036, 0.4946, 0.0882], ["Ge", 0.7469, 0.7546, 0.0889], ["Ge", 0.1268, 0.3782, 0.0398], ["Ge", 0.3816, 0.1287, 0.048], ["Ge", 0.1262, 0.8722, 0.0437], ["Ge", 0.3691, 0.6157, 0.0468], ["Ge", 0.623, 0.3749, 0.0362], ["Ge", 0.8763, 0.1304, 0.0488], ["Ge", 0.6293, 0.8941, 0.0446], ["Ge", 0.8733, 0.6259, 0.0455], ["Ge", 0.9784, 0.2631, 0.0013], ["Ge", 0.2858, 0.9759, 0.0071], ["Ge", 0.9728, 0.7714, 0.0017], ["Ge", 0.2775, 0.4762, 0.9945], ["Ge", 0.4764, 0.2529, 0.9946], ["Ge", 0.7784, 0.0027, 0.9982], ["Ge", 0.4936, 0.7578, 0.0139], ["Ge", 0.7831, 0.4843, 0.9967], ["O", 0.6993, 0.5292, 0.7727], ["O", 0.8611, 0.377, 0.5747], ["O", 0.6431, 0.7446, 0.9086], ["Al", 0.6239, 0.4932, 0.6312], ["Ti", 0.5696, 0.4416, 0.7708], ["O", 0.4366, 0.537, 0.7777], ["O", 0.124, 0.7886, 0.5747], ["Al", 0.6247, 0.6196, 0.9392], ["Ti", 0.6869, 0.2433, 0.6894], ["O", 0.7973, 0.264, 0.51], ["O", 0.3512, 0.1728, 0.8754], ["Al", 0.5774, 0.098, 0.5399], ["Ti", 0.9137, 0.109, 0.9161], ["O", 0.8986, 0.9214, 0.6433], ["Al", 0.3067, 0.3346, 0.6138], ["O", 0.3203, 0.9463, 0.6428], ["O", 0.6227, 0.6288, 0.4606], ["O", 0.1309, 0.5106, 0.8298], ["O", 0.3621, 0.9562, 0.7226], ["O", 0.527, 0.9687, 0.5085], ["O", 0.7917, 0.0919, 0.706], ["O", 0.9014, 0.5428, 0.7212], ["Ti", 0.0837, 0.1485, 0.6158], ["Ti", 0.564, 0.1834, 0.8118], ["O", 0.6282, 0.2341, 0.5705], ["O", 0.6444, 0.1243, 0.4716], ["O", 0.0775, 0.8551, 0.8136], ["Al", 0.9933, 0.8133, 0.6151], ["Ti", 0.8617, 0.4275, 0.5164], ["Al", 0.5359, 0.7271, 0.6828], ["O", 0.8785, 0.7797, 0.7219], ["O", 0.4324, 0.8727, 0.8045], ["O", 0.8381, 0.5619, 0.8528], ["O", 0.8125, 0.3241, 0.7054], ["O", 0.9832, 0.9804, 0.7411], ["Al", 0.7912, 0.8324, 0.8388], ["O", 0.8452, 0.3932, 0.4527], ["O", 0.1638, 0.3302, 0.8885], ["O", 0.1518, 0.0325, 0.5888], ["O", 0.217, 0.4662, 0.7532], ["O", 0.5049, 0.7641, 0.7401], ["O", 0.9864, 0.9728, 0.8937], ["O", 0.3087, 0.322, 0.8058], ["O", 0.5093, 0.1662, 0.9511], ["O", 0.9958, 0.7237, 0.9492], ["Ti", 0.3197, 0.8777, 0.9246], ["O", 0.7329, 0.1678, 0.634], ["O", 0.7704, 0.5393, 0.6413], ["Al", 0.458, 0.9279, 0.6166], ["O", 0.1523, 0.8061, 0.7301], ["Al", 0.0299, 0.8125, 0.9036], ["O", 0.5638, 0.3419, 0.8147], ["O", 0.1643, 0.2791, 0.6145], ["O", 0.3672, 0.8727, 0.5718], ["Ti", 0.7859, 0.2082, 0.5696], ["Ti", 0.5425, 0.8157, 0.8747], ["O", 0.56, 0.3519, 0.7239], ["Al", 0.0408, 0.1295, 0.7298], ["Ti", 0.1494, 0.4874, 0.8902], ["O", 0.0556, 0.2979, 0.7234], ["Ti", 0.846, 0.5641, 0.7941], ["O", 0.767, 0.8151, 0.4924], ["O", 0.9932, 0.6625, 0.785], ["O", 0.3378, 0.2552, 0.7179], ["Ti", 0.257, 0.8437, 0.685], ["Al", 0.2239, 0.8984, 0.5988], ["O", 0.7039, 0.1559, 0.784], ["O", 0.4496, 0.9531, 0.8985], ["O", 0.582, 0.1347, 0.8632], ["O", 0.361, 0.351, 0.9805], ["O", 0.3376, 0.3885, 0.5639], ["O", 0.5902, 0.5077, 0.5777], ["Ti", 0.4301, 0.7069, 0.7926], ["O", 0.5061, 0.467, 0.4963], ["O", 0.7723, 0.7328, 0.7958], ["O", 0.882, 0.8914, 0.9877], ["Al", 0.4504, 0.3051, 0.6809], ["O", 0.9583, 0.9837, 0.498], ["O", 0.2524, 0.5366, 0.9421], ["Al", 0.3632, 0.5808, 0.6455], ["O", 0.007, 0.1802, 0.9543], ["O", 0.673, 0.9277, 0.7533], ["Ti", 0.2915, 0.4878, 0.8064], ["Ti", 0.1701, 0.6391, 0.5609], ["O", 0.2632, 0.0154, 0.9549], ["O", 0.0758, 0.6697, 0.878], ["O", 0.5157, 0.5225, 0.9273], ["Ti", 0.8, 0.0479, 0.7629], ["Al", 0.9455, 0.3982, 0.7052], ["Ti", 0.0197, 0.994, 0.8353], ["O", 0.2834, 0.6111, 0.5992], ["O", 0.0062, 0.4794, 0.4974], ["O", 0.3625, 0.8351, 0.4777], ["Al", 0.4723, 0.1102, 0.9015], ["O", 0.0226, 0.1157, 0.6719], ["O", 0.1018, 0.2898, 0.8053], ["O", 0.8994, 0.8398, 0.5693], ["Ti", 0.2272, 0.2293, 0.8496], ["O", 0.8865, 0.7772, 0.8787], ["Al", 0.5598, 0.1823, 0.6218], ["Ti", 0.9498, 0.2728, 0.815], ["Ti", 0.1138, 0.6785, 0.8219], ["Ti", 0.8679, 0.0668, 0.6527], ["O", 0.4112, 0.2323, 0.6295], ["Ti", 0.9242, 0.5036, 0.6115], ["O", 0.9258, 0.1437, 0.5982], ["O", 0.7437, 0.0539, 0.5472], ["O", 0.5459, 0.1574, 0.6831], ["O", 0.3434, 0.7096, 0.6785], ["O", 0.873, 0.3646, 0.9819], ["O", 0.319, 0.5137, 0.8659], ["Ti", 0.8415, 0.647, 0.6834], ["O", 0.4599, 0.0968, 0.7742], ["O", 0.6527, 0.8938, 0.8471], ["O", 0.2116, 0.6541, 0.5035], ["O", 0.18, 0.856, 0.9019], ["O", 0.4598, 0.1931, 0.52], ["O", 0.6001, 0.346, 0.6476], ["O", 0.1277, 0.1352, 0.4688], ["O", 0.7665, 0.5508, 0.5211], ["Ti", 0.4954, 0.93, 0.7581], ["O", 0.7724, 0.5589, 0.9448], ["O", 0.5143, 0.6841, 0.8381], ["O", 0.1395, 0.0902, 0.8397], ["O", 0.8623, 0.9575, 0.813], ["O", 0.9995, 0.4884, 0.9132], ["Al", 0.732, 0.7842, 0.7454], ["O", 0.2711, 0.6749, 0.8029], ["O", 0.1321, 0.8442, 0.6471], ["O", 0.5198, 0.59, 0.6552], ["O", 0.5364, 0.7218, 0.5351], ["O", 0.782, 0.069, 0.9464], ["Ti", 0.4047, 0.3373, 0.5176], ["Al", 0.3382, 0.1072, 0.7366], ["O", 0.9113, 0.1867, 0.8651], ["Ti", 0.0146, 0.8283, 0.7529], ["O", 0.1878, 0.1231, 0.7485], ["O", 0.0391, 0.555, 0.5754], ["O", 0.989, 0.4272, 0.6524], ["O", 0.5324, 0.0464, 0.5931], ["O", 0.3792, 0.8493, 0.9863], ["Ti", 0.6033, 0.5812, 0.5293], ["Al", 0.3856, 0.5777, 0.9101], ["O", 0.3498, 0.4295, 0.6571], ["O", 0.9348, 0.1583, 0.7745], ["O", 0.9434, 0.6764, 0.6389], ["O", 0.2878, 0.3336, 0.4784], ["Al", 0.4433, 0.8408, 0.5245], ["O", 0.6027, 0.672, 0.9903], ["O", 0.5425, 0.8449, 0.6495], ["Ti", 0.8987, 0.6077, 0.9022], ["Ti", 0.2017, 0.3118, 0.7518], ["Ti", 0.8388, 0.9202, 0.5283], ["O", 0.392, 0.734, 0.9105], ["O", 0.892, 0.4076, 0.7947], ["O", 0.6872, 0.7003, 0.7009]]}, "definitions": "The barrier for holes is the channel's valence edge less the insulator's, and that for electrons is the insulator's conduction edge less the channel's. By our own rule, the glass's valence edge passes over one filled level for every 20 anions, which in oxides usually puts it 0.2 to 0.7 eV under the highest, and with nitrogen can put it further. Its conduction edge passes over up to as many empty levels that are spread over fewer than ten atoms.", "run_times": ["r²SCAN and HSE06 on the channel's crystal in our DFT code (8 atoms): 44 s on 16 vCPUs (Intel Xeon).", "melt, quench and vibrations of the glass with PET-MAD, 6 runs (112 atoms): 2,667 to 2,996 s each on 4 vCPUs (AMD EPYC).", "r²SCAN relaxation of the glass in our DFT code, 6 runs (112 atoms): 187 to 575 s each on 16 vCPUs (AMD EPYC, Intel Xeon).", "levels of the glass in our DFT code, once with HSE06 and twice with dielectric-dependent PBE0, 6 runs (112 atoms): 313 to 1,207 s each on 16 vCPUs (AMD EPYC, Intel Xeon).", "melt and quench of the insulator on the channel with PET-MAD, 10 runs (244 atoms): 1,110 to 1,631 s each on 16 vCPUs (AMD EPYC, Intel Xeon).", "r²SCAN relaxation of the stack in our DFT code, 10 runs (244 atoms): 225 to 374 s each on 16 vCPUs (AMD EPYC, Intel Xeon)."]}